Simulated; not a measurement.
{"formula": "Mg2Sn", "space_group": "Fm-3m", "property": "the electronic and static permittivities, Born charges and optical vibrations at Γ", "method": {"name": "the dielectric response, starting from the crystal as relaxed in B3LYP", "program": "our DFT code", "in_general": "Perturbation theory gives the electronic permittivity and, except in most magnets, the Born charges. Where it can't take the ground state's functional, another stands in. Harmonic vibrations give the ions' part. Against measurements, r²SCAN's electronic permittivity was typically 5% off (HSE06's 2%), at worst 31% high or 66% low, and the top frequency 3%. Across 120 crystals, r²SCAN's static permittivity was typically 4% off below 20, and 21% above. Our DFT code gives the electrons' response and force constants. A repeat uses VASP. Our own scripts take slopes where runs give only forces or Berry phases, impose symmetry and sum rules, find the modes, and apply Gonze and Lee's formulas."}, "structure": {"cell": {"a": 6.804}, "sites": [["Mg", "8c", 0.25, 0.25, 0.25], ["Sn", "4a", 0, 0, 0]], "relaxed_in": "B3LYP", "starting_structure": "a measured one from the Crystallography Open Database"}, "values": {"electronic_permittivity": null, "static_permittivity": null, "refractive_index": null, "birefringence": null, "lowest_optical_vibration_at_Γ_in_cm⁻¹": null, "highest_vibration_at_Γ_without_the_longitudinal_shift_in_cm⁻¹": null, "highest_vibration_at_Γ_with_the_longitudinal_shift_in_cm⁻¹": null}, "notes_on_the_results": {"notes": ["Permittivity: no result. This run in B3LYP, on its own k-mesh, didn't regain the gap that the ground state's run has."]}, "run_times": {"this_calculation": ["Our DFT code, B3LYP DFPT Γ-point phonons with their ground state (3 atoms, 6×6×6 k-mesh): 46 s on 16 vCPUs (AMD EPYC).", "Our DFT code, B3LYP single point (3 atoms, 4×4×4 k-mesh): 5 s on 16 vCPUs (Intel Xeon).", "Together these used 14 vCPU-minutes."]}}